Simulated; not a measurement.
{"material": "Y3In5", "space_group": "Cmcm (63)", "method": "Plane-wave PAW DFT in our DFT code, on a perfect, fully ordered crystal, which may really be disordered, or stable only at another pressure or temperature. The main method, r²SCAN, relaxed it at 0 K within its space group, and searched its primitive cell for a lower electronic or magnetic state. Its Fermi surface is in r²SCAN, PBEsol, LAK (the meta-GGA of Lebeda, Aschebrock and Kümmel), HSE06 and r²SCAN with spin–orbit coupling, all from that structure and any moments, with no further search. Spin–orbit coupling is left out unless it's named. The interpolated bands were cut into sheets at a row of energies, for a thermal mean at 295 K, and Chambers's formula was summed over the electrons' semiclassical orbits on them, without magnetic breakdown. Except in any section on phonons, the scattering isn't calculated. Every state is assumed to have either the same mean free path λ or the same relaxation time, whose size then cancels from the weak-field Hall coefficient. In r²SCAN, PBEsol, LAK, HSE06 and r²SCAN with spin–orbit coupling the sheets are the program's coarser ones, since the run with the usual ones failed. The Hall tensors for assumed scattering in r²SCAN, PBEsol, LAK, HSE06 and r²SCAN with spin–orbit coupling, at 295 K, and any bands' parts of them, come instead from further runs, in which our own code summed the weak-field limit of Chambers's formula over the sheets' triangles, with no orbits. Those sheets were cut at the usual accuracy.", "definitions": "The Hall tensor R is that of E = (R B) × J, and is negative for electrons. Its mean is a third of its trace. The Hall density is 1/|eR|, from that mean, and counts the carriers only for a single round pocket. ρλ is the resistivity times an equal path, and its mean is that of the mean conductivity. The Hall mobility is the size of the mean R over the mean resistivity, so in an anisotropic metal it mixes directions. It's left out where the anisotropy is extreme, or puts it above the mobility for every choice of axes. The ballistic conductance is per area of the named plane. x lies along a, y in the plane of a and b, and z at right angles to both.", "tests": "Our tests, as shares of a Hall tensor's largest component (or of 0.5e-10 m³/C, if that is more), for assumed scattering: in the main method, finer meshes and sheets moved about 4,000 metals' tensors at 0 K by a median 0.3%, about one in 100 by over 10%, and the worst by 56%. Our own sum over the triangles stands in for the orbits where the usual sheets failed, where ρλ differs over tenfold between directions, or where the tensors at 0 and 295 K lie very far apart. In PBEsol, VASP with BoltzTraP2 repeated 131 cells of up to 8 atoms within a median 2.5% for equal paths and 5% for equal times, though a tenth were over about 20% off, and the worst 73%. The finer settings moved the mean transverse magnetoresistance at 100 T nm by a median 0.3% of itself and up to 20%, where it's over 0.001%. HSE06's k-mesh is twice as coarse as the others', and neither it nor the phonons' meshes were tested.", "lab_check": "Our Hall coefficients missed their lab check, which was fixed beforehand for equal paths. In 15 nonmagnetic compounds at room temperature, two of them silicides and none an aluminide, the main method's differed from the measured ones by a median 59%, with one sign wrong, and 5 of 14 elements' signs were wrong too. For equal times the compounds' differed by 57%, with no sign wrong. With the phonons' own scattering they differed by 39%, with no sign wrong, in the 14 that gave a value. Most of the measurements are of films or were read off figures, and three doubtful ones were left out. Other studies of three of our worst misses, which we looked for only afterwards, differ from those used by up to tenfold and lie nearer to ours, so these figures may overstate our errors up to twofold.", "series": ["The In–Y system: Hall coefficients"], "doubts": ["Some of these results are doubtful; see the notes after them."], "with_the_phonons'_scattering": "Its phonons weren't calculated, so its stability is unchecked too.", "Hall_coefficient_at_295_K_for_assumed_scattering_1e-10_m3_C": {"r²SCAN": {"equal_mean_free_paths": {"field along a": 1.16, "field along b": -1.28, "field along c": 0.442, "mean": 0.109}, "equal_relaxation_times": {"field along a": -1.16, "field along b": -5.4, "field along c": -5.57, "mean": -4.05}}, "PBEsol": {"equal_mean_free_paths": {"field along a": 1.21, "field along b": -0.902, "field along c": 1.03, "mean": 0.446}, "equal_relaxation_times": {"field along a": -1.34, "field along b": -5.73, "field along c": -5.15, "mean": -4.07}}, "LAK": {"equal_mean_free_paths": {"field along a": 0.885, "field along b": -1.25, "field along c": 0.635, "mean": 0.088}, "equal_relaxation_times": {"field along a": -1.29, "field along b": -5.49, "field along c": -5.0, "mean": -3.93}}, "HSE06": {"equal_mean_free_paths": {"field along a": 1.74, "field along b": -1.25, "field along c": -0.048, "mean": 0.147}, "equal_relaxation_times": {"field along a": -0.979, "field along b": -5.41, "field along c": -6.12, "mean": -4.17}}, "r²SCAN with spin–orbit coupling": {"equal_mean_free_paths": {"field along a": 1.23, "field along b": -1.48, "field along c": 0.463, "mean": 0.069}, "equal_relaxation_times": {"field along a": -1.17, "field along b": -5.75, "field along c": -5.46, "mean": -4.12}}}, "its_mean_for_equal_paths": {"sign": "All 5 methods with a value have it positive, though they share that assumption.", "range_across_methods_1e-10_m3_C": 0.377, "as_percent_of_their_mean_size": 220.0, "equal_times_give_the_opposite_sign_in": ["r²SCAN", "PBEsol", "LAK", "HSE06", "r²SCAN with spin–orbit coupling"]}, "by_band_in_r²SCAN_for_equal_paths": {"about": "The bands near the Fermi level, upwards in energy, but for those with next to no part. Two that a screw axis sticks together on a face of the zone count as one.", "bands": [{"percent_of_the_conductivity": 6.5, "part_of_the_mean_Hall_coefficient_1e-10_m3_C": 2.37}, {"percent_of_the_conductivity": 38.9, "part_of_the_mean_Hall_coefficient_1e-10_m3_C": 4.98}, {"percent_of_the_conductivity": 54.6, "part_of_the_mean_Hall_coefficient_1e-10_m3_C": -7.24}]}, "magnetoresistance": {"about": "The rise of the resistivity in a field, in % and to no finer than 0.001, for equal paths. It depends only on the field times the path. A mean is over fields and currents along x, y and z. These values have no lab check.", "transverse_mean": {"r²SCAN": {"100 T nm": 4.2, "1000 T nm": 74.0}, "PBEsol": {"100 T nm": 4.1, "1000 T nm": 74.0}, "LAK": {"100 T nm": 4.1, "1000 T nm": 74.0}, "HSE06": {"100 T nm": 4.0, "1000 T nm": 72.0}, "r²SCAN with spin–orbit coupling": {"100 T nm": 4.7, "1000 T nm": 97.0}}, "longitudinal_mean": {"r²SCAN": {"100 T nm": 1.8, "1000 T nm": 20.0}, "PBEsol": {"100 T nm": 1.7, "1000 T nm": 20.0}, "LAK": {"100 T nm": 1.8, "1000 T nm": 20.0}, "HSE06": {"100 T nm": 1.7, "1000 T nm": 19.0}, "r²SCAN with spin–orbit coupling": {"100 T nm": 1.6, "1000 T nm": 18.0}}, "in_r²SCAN_at_100_T_nm": {"field along x": {"current along x": 1.5, "current along y": 2.5, "current along z": 3.4}, "field along y": {"current along x": 5.5, "current along y": 1.9, "current along z": 7.3}, "field along z": {"current along x": 3.5, "current along y": 2.8, "current along z": 1.8}}}, "Fermi_surface": {"r²SCAN": {"rho_lambda_1e-16_ohm_m2": {"along a": 21.1, "along b": 30.3, "along c": 21.4, "mean": 23.6}, "mean_speed_1e5_m_s": 4.98, "ballistic_conductance_1e15_S_m2": {"(001)": 0.335, "(100)": 0.348, "(010)": 0.265, "(110)": 0.302, "(101)": 0.331, "(011)": 0.303, "(111)": 0.311}}, "PBEsol": {"rho_lambda_1e-16_ohm_m2": {"along a": 20.9, "along b": 30.3, "along c": 20.9, "mean": 23.3}, "mean_speed_1e5_m_s": 4.57, "ballistic_conductance_1e15_S_m2": {"(001)": 0.341, "(100)": 0.35, "(010)": 0.265, "(110)": 0.305, "(101)": 0.336, "(011)": 0.306, "(111)": 0.315}}, "LAK": {"rho_lambda_1e-16_ohm_m2": {"along a": 21.5, "along b": 30.1, "along c": 20.9, "mean": 23.5}, "mean_speed_1e5_m_s": 5.07, "ballistic_conductance_1e15_S_m2": {"(001)": 0.34, "(100)": 0.343, "(010)": 0.267, "(110)": 0.301, "(101)": 0.333, "(011)": 0.305, "(111)": 0.313}}, "HSE06": {"rho_lambda_1e-16_ohm_m2": {"along a": 21.3, "along b": 31.1, "along c": 22.3, "mean": 24.2}, "mean_speed_1e5_m_s": 5.64, "ballistic_conductance_1e15_S_m2": {"(001)": 0.323, "(100)": 0.343, "(010)": 0.258, "(110)": 0.295, "(101)": 0.321, "(011)": 0.294, "(111)": 0.304}}, "r²SCAN with spin–orbit coupling": {"rho_lambda_1e-16_ohm_m2": {"along a": 21.4, "along b": 30.3, "along c": 22.5, "mean": 24.1}, "mean_speed_1e5_m_s": 4.87, "ballistic_conductance_1e15_S_m2": {"(001)": 0.32, "(100)": 0.341, "(010)": 0.263, "(110)": 0.297, "(101)": 0.322, "(011)": 0.297, "(111)": 0.305}}}, "at_0_K": {"Hall_coefficient_1e-10_m3_C": {"r²SCAN": {"equal_mean_free_paths": {"field along a": 3.69, "field along b": 0.879, "field along c": 2.4, "mean": 2.32}, "equal_relaxation_times": {"field along a": -0.782, "field along b": -5.99, "field along c": -5.99, "mean": -4.25}}}, "largest_change_of_a_component_with_finer_meshes_and_sheets_in_r²SCAN": {"equal_mean_free_paths": {"1e-10_m3_C": 0.012, "percent_of_the_largest_component": 0.3}, "equal_relaxation_times": {"1e-10_m3_C": 0.03, "percent_of_the_largest_component": 0.5}}}, "copper_calculated_likewise": {"Hall_coefficient_at_295_K_1e-10_m3_C": {"with_the_phonons'_scattering": {"r²SCAN": -0.399, "PBEsol": -0.389, "RPBE": -0.477}, "equal_mean_free_paths": {"r²SCAN": -0.357, "PBEsol": -0.358, "LAK": -0.35, "HSE06": -0.375}, "equal_relaxation_times": {"r²SCAN": -0.452, "PBEsol": -0.453, "LAK": -0.444, "HSE06": -0.472}}, "transverse_magnetoresistance_at_100_T_nm_percent": {"r²SCAN": 0.027, "PBEsol": 0.027, "LAK": 0.027, "HSE06": 0.028}}, "structure_in_r²SCAN": {"conventional_cell": {"lengths_A": [9.8871, 8.0549, 10.3661], "angles_deg": [90.0, 90.0, 90.0]}, "primitive_vectors_A": [[4.9435, -4.0274, 0.0], [4.9435, 4.0274, 0.0], [0.0, 0.0, 10.3661]], "fractional_sites": [["Y", 0.8733, 0.1267, 0.25], ["Y", 0.1267, 0.8733, 0.75], ["Y", 0.297, 0.297, 0.0], ["Y", 0.703, 0.703, 0.5], ["Y", 0.703, 0.703, 0.0], ["Y", 0.297, 0.297, 0.5], ["In", 0.4896, 0.5104, 0.25], ["In", 0.5104, 0.4896, 0.75], ["In", 0.8098, 0.1902, 0.5467], ["In", 0.1902, 0.8098, 0.0467], ["In", 0.8098, 0.1902, 0.9533], ["In", 0.1902, 0.8098, 0.4533], ["In", 0.4233, 0.0078, 0.25], ["In", 0.5767, 0.9922, 0.75], ["In", 0.9922, 0.5767, 0.25], ["In", 0.0078, 0.4233, 0.75]]}, "notes_on_the_results": {"doubts": ["In HSE06 the program warned of a possible lower state, with a gap or unpaired spins, though true metals can get that warning too. None was searched for.", "The mean Hall coefficient's sign depends on the scattering: r²SCAN's for equal paths is the opposite of that for equal times, and so may be wrong.", "In r²SCAN its bands' parts of the mean Hall coefficient for equal paths nearly cancel, so unequal scattering could change even its sign.", "In r²SCAN, PBEsol, LAK and r²SCAN with spin–orbit coupling the Hall tensor's terms change sharply with energy, which our row of energies may not resolve, so at 295 K it may be 10% off or more."]}, "run_times": ["r²SCAN relaxation of the crystal, with a search for lower electronic states, in our DFT code (16 atoms): 386 s on 32 vCPUs (Intel Xeon).", "r²SCAN Fermi sheets at 295 K, with their orbits in a magnetic field, in our DFT code, in which at least one calculation stopped for want of memory: 135 s on 16 vCPUs (Intel Xeon).", "r²SCAN Fermi sheets at 295 K, with their orbits in a magnetic field, in our DFT code (16 atoms): 80 s on 16 vCPUs (Intel Xeon).", "r²SCAN Fermi sheets at 0 K, with their orbits in a magnetic field, in our DFT code, 2 runs (16 atoms): 92 to 151 s each on 16 vCPUs (Intel Xeon).", "PBEsol Fermi sheets at 295 K, with their orbits in a magnetic field, in our DFT code, in which at least one calculation stopped for want of memory: 97 s on 16 vCPUs (Intel Xeon).", "PBEsol Fermi sheets at 295 K, with their orbits in a magnetic field, in our DFT code (16 atoms): 57 s on 16 vCPUs (AMD EPYC).", "LAK Fermi sheets at 295 K, with their orbits in a magnetic field, in our DFT code, in which at least one calculation stopped for want of memory: 256 s on 16 vCPUs (Intel Xeon).", "LAK Fermi sheets at 295 K, with their orbits in a magnetic field, in our DFT code (16 atoms): 65 s on 16 vCPUs (AMD EPYC).", "HSE06 Fermi sheets at 295 K, with their orbits in a magnetic field, in our DFT code, in which at least one calculation stopped for want of memory: 184 s on 16 vCPUs (Intel Xeon).", "HSE06 Fermi sheets at 295 K, with their orbits in a magnetic field, in our DFT code (16 atoms): 68 s on 16 vCPUs (AMD EPYC).", "r²SCAN with spin–orbit coupling Fermi sheets at 295 K, with their orbits in a magnetic field, in our DFT code, in which at least one calculation stopped for want of memory: 274 s on 16 vCPUs (AMD EPYC).", "r²SCAN with spin–orbit coupling Fermi sheets at 295 K, with their orbits in a magnetic field, in our DFT code (16 atoms): 236 s on 16 vCPUs (Intel Xeon).", "r²SCAN Fermi sheets at 295 K, for the sum over their triangles, in our DFT code (16 atoms): 290 s on 16 vCPUs (AMD EPYC).", "PBEsol Fermi sheets at 295 K, for the sum over their triangles, in our DFT code (16 atoms): 875 s on 16 vCPUs (Intel Xeon).", "LAK Fermi sheets at 295 K, for the sum over their triangles, in our DFT code (16 atoms): 434 s on 16 vCPUs (Intel Xeon 6975P-C).", "HSE06 Fermi sheets at 295 K, for the sum over their triangles, in our DFT code (16 atoms): 748 s on 16 vCPUs (AMD EPYC).", "r²SCAN with spin–orbit coupling Fermi sheets at 295 K, for the sum over their triangles, in our DFT code (16 atoms): 1,118 s on 16 vCPUs (AMD EPYC)."]}